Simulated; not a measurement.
{"material": "Si₀.₂₁₈₇₅Ge₀.₇₈₁₂₅/Si₀.₃₄₃₇₅Ge₀.₆₅₆₂₅ on Si₀.₃₄₃₇₅Ge₀.₆₅₆₂₅(001)", "family": "junctions of silicon, germanium and tin", "design": {"substrate": "Si0.34375Ge0.65625", "face": "001", "first": "Si0.21875Ge0.78125", "second": "Si0.34375Ge0.65625"}, "junction": "Si₀.₂₁₈₇₅Ge₀.₇₈₁₂₅/Si₀.₃₄₃₇₅Ge₀.₆₅₆₂₅ on Si₀.₃₄₃₇₅Ge₀.₆₅₆₂₅(001)", "substrate": "Si0.34375Ge0.65625", "face": "001", "method": "VASP. Each layer is strained to the substrate's lattice and relaxed in r²SCAN+rVV10. Its band edges are HSE06's, plus the shift that spin–orbit coupling gives the valence edge in r²SCAN. A superlattice of the two, relaxed in r²SCAN, lines them up. An alloy's conduction edge is the centre of its lowest unfolded valley. Its valence edge comes from the centre of its cell's three top levels, split again by the standard three-band formula, with its parents' calculated splitting under this strain and the cell's own strength of spin–orbit coupling.", "check_against_measurements": {"summary": "Against 19 measured junctions on (001), the barrier for holes missed by 0.10 eV on average, which passed narrowly. Most were measured by only one laboratory each, 17 have pure silicon as one side, and only three differ in tin, by up to 10%. The four barriers for electrons all join silicon to alloys with at most 35% germanium, so those in germanium-rich or tin alloys are unchecked, as are junctions of germanium with its tin alloys, the (110) face and the gaps.", "properties": {"barrier for holes": {"bar": "met", "least_change_taken_as_resolved": "0.2 eV"}, "barrier for electrons": {"bar": "missed, with only four measured junctions against the six needed, though those were 0.05 eV off on average", "least_change_taken_as_resolved": "0.2 eV"}}}, "limits": "The atoms are at rest and the interfaces abrupt. Each layer is taken as coherent and uniform, whether or not it could be grown so. This method's gaps are mostly too small, by up to about 0.3 eV in cubic III–V compounds, 0.5 in cubic II–VI ones and 0.9 in ZnO, so it can close a narrow gap that is really open. Against the centre of the top levels in cells of 256 atoms, in r²SCAN without spin–orbit coupling, an alloy's valence edge was mostly within 0.04 eV, but up to 0.12 too low in alloys of very unlike anions, whose highest, partly localised level lay up to 0.18 above it. The small cell also mixes the valleys, so the conduction edge can lie 0.3 eV above the cell's lowest level, and is then uncertain by about 0.1.", "definition": "A barrier is the step in energy that a carrier meets in passing from the first layer into the second, as the mean of the superlattice's two interfaces. For electrons it is the second layer's conduction edge less the first's, and for holes the first layer's valence edge less the second's.", "barriers_eV": {"HSE06": {"electrons": -0.094, "holes": 0.117}, "HSE06 with spin–orbit coupling": {"electrons": -0.094, "holes": 0.126}}, "alignment_as_calculated": "of type II, with electrons in the second layer and holes in the first, whose edges lie 0.81 eV apart, though its smaller barrier is near enough to zero for the method's error to change the type", "first_layer": {"material": "Si0.21875Ge0.78125", "cell": "one special quasirandom structure of 32 atoms", "unstrained_a_by_Vegards_law_A": 5.602, "mean_strain_in_plane_percent": -0.48, "strain_along_growth_axis_percent": 0.24, "mean_tensile_stress_in_plane_GPa": -0.6, "mean_bond_lengths_A": {"Ge–Ge": 2.437, "Si–Ge": 2.397, "Si–Si": 2.366}, "band_gap_eV": {"HSE06": 0.986, "HSE06 with spin–orbit coupling": 0.905}, "HSE06_valleys_above_conduction_edge_eV": {"Δ": [0.0, 0.0, 0.05], "L": [0.1, 0.09, 0.09, 0.07], "X": [0.12, 0.12, 0.13], "Γ": [0.65]}, "splitting_of_top_two_valence_bands_from_its_parents_under_this_strain_eV": 0.043, "small_cells_own_highest_level_above_the_valence_edge_eV": 0.0, "structure_before_relaxing": {"cell_A": [[7.884, 0.0, 0.0], [0.0, 7.884, 0.0], [0.0, 0.0, 11.255]], "symbols": ["Ge", "Si", "Ge", "Si", "Ge", "Si", "Ge", "Si", "Ge", "Ge", "Si", "Ge", "Ge", "Ge", "Ge", "Ge", "Si", "Si", "Ge", "Ge", "Ge", "Ge", "Ge", "Ge", "Ge", "Ge", "Ge", "Ge", "Ge", "Ge", "Ge", "Ge"], "positions_A": [[0.0, 0.0, 0.703], [1.971, 0.0, 2.11], [1.971, 1.971, 3.517], [0.0, 1.971, 4.924], [0.0, 0.0, 6.331], [1.971, 0.0, 7.738], [1.971, 1.971, 9.145], [0.0, 1.971, 10.552], [0.0, 3.942, 0.703], [1.971, 3.942, 2.11], [1.971, 5.913, 3.517], [0.0, 5.913, 4.924], [0.0, 3.942, 6.331], [1.971, 3.942, 7.738], [1.971, 5.913, 9.145], [0.0, 5.913, 10.552], [3.942, 0.0, 0.703], [5.913, 0.0, 2.11], [5.913, 1.971, 3.517], [3.942, 1.971, 4.924], [3.942, 0.0, 6.331], [5.913, 0.0, 7.738], [5.913, 1.971, 9.145], [3.942, 1.971, 10.552], [3.942, 3.942, 0.703], [5.913, 3.942, 2.11], [5.913, 5.913, 3.517], [3.942, 5.913, 4.924], [3.942, 3.942, 6.331], [5.913, 3.942, 7.738], [5.913, 5.913, 9.145], [3.942, 5.913, 10.552]]}, "structure_after_relaxing": {"cell_A": [[7.884, 0.0, 0.0], [0.0, 7.884, 0.0], [0.0, 0.0, 11.231]], "symbols": ["Ge", "Si", "Ge", "Si", "Ge", "Si", "Ge", "Si", "Ge", "Ge", "Si", "Ge", "Ge", "Ge", "Ge", "Ge", "Si", "Si", "Ge", "Ge", "Ge", "Ge", "Ge", "Ge", "Ge", "Ge", "Ge", "Ge", "Ge", "Ge", "Ge", "Ge"], "positions_A": [[0.004, 0.023, 0.73], [1.988, -0.017, 2.106], [1.948, 1.94, 3.504], [0.005, 1.954, 4.901], [0.031, 0.024, 6.311], [1.963, 0.008, 7.722], [1.948, 1.935, 9.138], [0.009, 1.957, 10.541], [0.01, 3.919, 0.678], [1.963, 3.962, 2.129], [1.97, 5.945, 3.477], [0.03, 5.93, 4.879], [0.004, 3.919, 6.275], [1.966, 3.933, 7.727], [1.97, 5.947, 9.108], [0.004, 5.926, 10.535], [3.938, 0.001, 0.756], [5.896, 0.007, 2.085], [5.936, 1.934, 3.51], [3.938, 1.959, 4.908], [3.912, 0.001, 6.341], [5.922, 0.006, 7.716], [5.936, 1.963, 9.162], [3.933, 1.933, 10.564], [3.933, 3.941, 0.708], [5.922, 3.933, 2.105], [5.914, 5.947, 3.481], [3.912, 5.927, 4.885], [3.937, 3.942, 6.305], [5.918, 3.938, 7.721], [5.913, 5.922, 9.131], [3.937, 5.951, 10.558]]}}, "second_layer": {"material": "Si0.34375Ge0.65625", "cell": "one special quasirandom structure of 32 atoms", "unstrained_a_by_Vegards_law_A": 5.575, "mean_strain_in_plane_percent": 0.0, "strain_along_growth_axis_percent": -0.18, "mean_tensile_stress_in_plane_GPa": 0.2, "mean_bond_lengths_A": {"Ge–Ge": 2.438, "Si–Ge": 2.402, "Si–Si": 2.363}, "band_gap_eV": {"HSE06": 1.008, "HSE06 with spin–orbit coupling": 0.937}, "HSE06_valleys_above_conduction_edge_eV": {"Δ": [0.05, 0.05, 0.0], "X": [0.17, 0.16, 0.11], "L": [0.25, 0.24, 0.22, 0.24], "Γ": [0.99]}, "splitting_of_top_two_valence_bands_from_its_parents_under_this_strain_eV": 0.0, "small_cells_own_highest_level_above_the_valence_edge_eV": 0.003, "structure_before_relaxing": {"cell_A": [[7.884, 0.0, 0.0], [0.0, 7.884, 0.0], [0.0, 0.0, 11.15]], "symbols": ["Ge", "Ge", "Ge", "Si", "Si", "Ge", "Ge", "Ge", "Ge", "Ge", "Si", "Ge", "Si", "Si", "Si", "Ge", "Ge", "Ge", "Ge", "Ge", "Si", "Si", "Ge", "Ge", "Ge", "Si", "Si", "Ge", "Ge", "Ge", "Si", "Ge"], "positions_A": [[0.0, 0.0, 0.697], [1.971, 0.0, 2.091], [1.971, 1.971, 3.484], [0.0, 1.971, 4.878], [0.0, 0.0, 6.272], [1.971, 0.0, 7.666], [1.971, 1.971, 9.059], [0.0, 1.971, 10.453], [0.0, 3.942, 0.697], [1.971, 3.942, 2.091], [1.971, 5.913, 3.484], [0.0, 5.913, 4.878], [0.0, 3.942, 6.272], [1.971, 3.942, 7.666], [1.971, 5.913, 9.059], [0.0, 5.913, 10.453], [3.942, 0.0, 0.697], [5.913, 0.0, 2.091], [5.913, 1.971, 3.484], [3.942, 1.971, 4.878], [3.942, 0.0, 6.272], [5.913, 0.0, 7.666], [5.913, 1.971, 9.059], [3.942, 1.971, 10.453], [3.942, 3.942, 0.697], [5.913, 3.942, 2.091], [5.913, 5.913, 3.484], [3.942, 5.913, 4.878], [3.942, 3.942, 6.272], [5.913, 3.942, 7.666], [5.913, 5.913, 9.059], [3.942, 5.913, 10.453]]}, "structure_after_relaxing": {"cell_A": [[7.884, 0.0, 0.0], [0.0, 7.884, 0.0], [0.0, 0.0, 11.13]], "symbols": ["Ge", "Ge", "Ge", "Si", "Si", "Ge", "Ge", "Ge", "Ge", "Ge", "Si", "Ge", "Si", "Si", "Si", "Ge", "Ge", "Ge", "Ge", "Ge", "Si", "Si", "Ge", "Ge", "Ge", "Si", "Si", "Ge", "Ge", "Ge", "Si", "Ge"], "positions_A": [[0.004, -0.017, 0.689], [1.963, -0.028, 2.116], [1.942, 1.963, 3.525], [-0.004, 1.973, 4.929], [-0.027, 0.009, 6.254], [1.967, -0.026, 7.618], [1.967, 1.998, 9.01], [-0.005, 1.973, 10.436], [-0.031, 3.961, 0.712], [1.968, 3.969, 2.121], [1.967, 5.919, 3.503], [-0.004, 5.909, 4.875], [0.024, 3.932, 6.26], [1.941, 3.969, 7.639], [1.962, 5.889, 9.003], [-0.004, 5.913, 10.376], [3.938, -0.014, 0.694], [5.921, -0.027, 2.114], [5.944, 1.999, 3.502], [3.948, 1.948, 4.91], [3.97, -0.016, 6.274], [5.918, -0.027, 7.617], [5.916, 1.941, 9.004], [3.946, 1.977, 10.43], [3.973, 3.956, 0.718], [5.917, 3.97, 2.12], [5.918, 5.889, 3.481], [3.947, 5.936, 4.852], [3.916, 3.958, 6.282], [5.943, 3.968, 7.64], [5.921, 5.94, 8.997], [3.945, 5.908, 10.37]]}}, "superlattice_before_relaxing": {"cell_A": [[7.884, 0.0, 0.0], [0.0, 7.884, 0.0], [0.0, 0.0, 33.541]], "symbols": ["Ge", "Si", "Ge", "Si", "Ge", "Si", "Ge", "Si", "Ge", "Ge", "Si", "Ge", "Ge", "Ge", "Ge", "Ge", "Si", "Si", "Ge", "Ge", "Ge", "Ge", "Ge", "Ge", "Ge", "Ge", "Ge", "Ge", "Ge", "Ge", "Ge", "Ge", "Ge", "Si", "Ge", "Si", "Ge", "Ge", "Si", "Ge", "Si", "Si", "Ge", "Ge", "Ge", "Ge", "Ge", "Ge", "Ge", "Ge", "Ge", "Si", "Si", "Ge", "Ge", "Ge", "Ge", "Ge", "Si", "Ge", "Si", "Si", "Si", "Ge", "Ge", "Ge", "Ge", "Ge", "Si", "Si", "Ge", "Ge", "Ge", "Si", "Si", "Ge", "Ge", "Ge", "Si", "Ge", "Ge", "Ge", "Ge", "Si", "Ge", "Ge", "Si", "Ge", "Ge", "Ge", "Ge", "Ge", "Ge", "Si", "Si", "Ge"], "positions_A": [[0.004, 0.023, 0.73], [1.988, 7.868, 2.106], [1.948, 1.94, 3.504], [0.005, 1.954, 4.901], [0.031, 0.024, 6.311], [1.963, 0.008, 7.722], [1.948, 1.935, 9.138], [0.009, 1.957, 10.541], [0.01, 3.919, 0.678], [1.963, 3.962, 2.129], [1.97, 5.945, 3.477], [0.03, 5.93, 4.879], [0.004, 3.919, 6.275], [1.966, 3.933, 7.727], [1.97, 5.947, 9.108], [0.004, 5.926, 10.535], [3.938, 0.001, 0.756], [5.896, 0.007, 2.085], [5.936, 1.934, 3.51], [3.938, 1.959, 4.908], [3.912, 0.001, 6.341], [5.922, 0.006, 7.716], [5.936, 1.963, 9.162], [3.933, 1.933, 10.564], [3.933, 3.941, 0.708], [5.922, 3.933, 2.105], [5.914, 5.947, 3.481], [3.912, 5.927, 4.885], [3.937, 3.942, 6.305], [5.918, 3.938, 7.721], [5.913, 5.922, 9.131], [3.937, 5.951, 10.558], [0.004, 0.023, 11.961], [1.988, 7.868, 13.338], [1.948, 1.94, 14.735], [0.005, 1.954, 16.132], [0.01, 3.919, 11.909], [1.963, 3.962, 13.361], [1.97, 5.945, 14.709], [0.03, 5.93, 16.11], [3.938, 0.001, 11.988], [5.896, 0.007, 13.316], [5.936, 1.934, 14.741], [3.938, 1.959, 16.139], [3.933, 3.941, 11.94], [5.922, 3.933, 13.336], [5.914, 5.947, 14.712], [3.912, 5.927, 16.117], [0.004, 7.867, 17.536], [1.963, 7.856, 18.962], [1.942, 1.963, 20.372], [7.88, 1.973, 21.776], [7.857, 0.009, 23.101], [1.967, 7.858, 24.465], [1.967, 1.998, 25.857], [7.879, 1.973, 27.283], [7.854, 3.961, 17.559], [1.968, 3.969, 18.968], [1.967, 5.919, 20.35], [7.881, 5.909, 21.721], [0.024, 3.932, 23.107], [1.941, 3.969, 24.486], [1.962, 5.889, 25.85], [7.88, 5.913, 27.223], [3.938, 7.871, 17.541], [5.921, 7.857, 18.961], [5.944, 1.999, 20.349], [3.948, 1.948, 21.757], [3.97, 7.868, 23.121], [5.918, 7.857, 24.464], [5.916, 1.941, 25.851], [3.946, 1.977, 27.277], [3.973, 3.956, 17.565], [5.917, 3.97, 18.967], [5.918, 5.889, 20.328], [3.947, 5.936, 21.699], [3.916, 3.958, 23.129], [5.943, 3.968, 24.486], [5.921, 5.94, 25.844], [3.945, 5.908, 27.217], [0.004, 7.867, 28.665], [1.963, 7.856, 30.092], [1.942, 1.963, 31.501], [7.88, 1.973, 32.906], [7.854, 3.961, 28.689], [1.968, 3.969, 30.097], [1.967, 5.919, 31.479], [7.881, 5.909, 32.851], [3.938, 7.871, 28.671], [5.921, 7.857, 30.09], [5.944, 1.999, 31.479], [3.948, 1.948, 32.886], [3.973, 3.956, 28.695], [5.917, 3.97, 30.097], [5.918, 5.889, 31.458], [3.947, 5.936, 32.828]]}, "superlattice_after_relaxing": {"cell_A": [[7.884, 0.0, 0.0], [0.0, 7.884, 0.0], [0.0, 0.0, 33.541]], "symbols": ["Ge", "Si", "Ge", "Si", "Ge", "Si", "Ge", "Si", "Ge", "Ge", "Si", "Ge", "Ge", "Ge", "Ge", "Ge", "Si", "Si", "Ge", "Ge", "Ge", "Ge", "Ge", "Ge", "Ge", "Ge", "Ge", "Ge", "Ge", "Ge", "Ge", "Ge", "Ge", "Si", "Ge", "Si", "Ge", "Ge", "Si", "Ge", "Si", "Si", "Ge", "Ge", "Ge", "Ge", "Ge", "Ge", "Ge", "Ge", "Ge", "Si", "Si", "Ge", "Ge", "Ge", "Ge", "Ge", "Si", "Ge", "Si", "Si", "Si", "Ge", "Ge", "Ge", "Ge", "Ge", "Si", "Si", "Ge", "Ge", "Ge", "Si", "Si", "Ge", "Ge", "Ge", "Si", "Ge", "Ge", "Ge", "Ge", "Si", "Ge", "Ge", "Si", "Ge", "Ge", "Ge", "Ge", "Ge", "Ge", "Si", "Si", "Ge"], "positions_A": [[-0.002, 0.013, 0.722], [1.987, 7.862, 2.098], [1.947, 1.937, 3.498], [0.007, 1.953, 4.902], [0.033, 0.026, 6.317], [1.963, 0.009, 7.726], [1.947, 1.934, 9.141], [0.012, 1.955, 10.546], [0.003, 3.927, 0.687], [1.961, 3.968, 2.132], [1.97, 5.948, 3.481], [0.033, 5.933, 4.885], [0.006, 3.918, 6.277], [1.966, 3.932, 7.731], [1.971, 5.948, 9.112], [0.007, 5.929, 10.543], [3.944, -0.007, 0.757], [5.897, 0.002, 2.088], [5.938, 1.93, 3.513], [3.936, 1.957, 4.908], [3.911, 0.003, 6.346], [5.923, 0.006, 7.721], [5.937, 1.962, 9.169], [3.931, 1.931, 10.568], [3.941, 3.948, 0.726], [5.924, 3.938, 2.123], [5.915, 5.951, 3.493], [3.91, 5.929, 4.891], [3.937, 3.941, 6.308], [5.919, 3.937, 7.726], [5.914, 5.923, 9.138], [3.936, 5.954, 10.565], [0.008, 0.026, 11.973], [1.991, 7.871, 13.356], [1.951, 1.946, 14.76], [-0.005, 1.965, 16.143], [0.014, 3.917, 11.911], [1.965, 3.96, 13.368], [1.973, 5.94, 14.716], [0.022, 5.922, 16.1], [3.936, 0.004, 11.997], [5.895, 0.011, 13.321], [5.935, 1.941, 14.744], [3.948, 1.969, 16.161], [3.93, 3.939, 11.94], [5.921, 3.93, 13.328], [5.912, 5.942, 14.7], [3.921, 5.917, 16.117], [0.0, 7.901, 17.519], [1.953, 7.866, 18.963], [1.938, 1.963, 20.382], [7.878, 1.975, 21.781], [7.855, 0.007, 23.097], [1.967, 7.856, 24.458], [1.965, 1.999, 25.851], [7.879, 1.973, 27.283], [7.863, 3.929, 17.525], [1.959, 3.959, 18.968], [1.957, 5.919, 20.338], [7.88, 5.906, 21.72], [0.023, 3.932, 23.106], [1.94, 3.97, 24.481], [1.96, 5.887, 25.844], [7.879, 5.911, 27.22], [3.942, 7.876, 17.565], [5.931, 7.86, 18.966], [5.948, 2.003, 20.348], [3.95, 1.949, 21.756], [3.972, 7.864, 23.113], [5.917, 7.854, 24.459], [5.916, 1.94, 25.845], [3.945, 1.978, 27.269], [3.964, 3.952, 17.571], [5.927, 3.965, 18.949], [5.928, 5.883, 20.316], [3.947, 5.934, 21.681], [3.915, 3.961, 23.123], [5.943, 3.97, 24.482], [5.921, 5.94, 25.839], [3.945, 5.906, 27.206], [0.005, 7.864, 28.665], [1.971, 7.851, 30.087], [1.95, 1.964, 31.488], [7.884, 1.964, 32.868], [7.85, 3.962, 28.695], [1.975, 3.973, 30.092], [1.98, 5.919, 31.482], [7.878, 5.919, 32.818], [3.935, 7.869, 28.654], [5.912, 7.855, 30.076], [5.933, 1.987, 31.475], [3.941, 1.939, 32.897], [3.976, 3.957, 28.686], [5.908, 3.971, 30.104], [5.904, 5.9, 31.457], [3.948, 5.945, 32.859]]}, "run_times": ["r²SCAN+rVV10 relaxation of a strained layer in VASP, 2 runs (32 atoms): 1,315 to 2,373 s each on 16 vCPUs (AMD EPYC).", "r²SCAN and HSE06 levels of a strained layer in VASP, 2 runs (32 atoms): 1,722 to 3,197 s each on 16 vCPUs (AMD EPYC).", "r²SCAN levels of a strained layer, without and with spin–orbit coupling, in VASP, 2 runs (32 atoms): 417 to 598 s each on 16 vCPUs (AMD EPYC).", "r²SCAN relaxation of the superlattice in VASP (96 atoms): 1,260 s on 60 vCPUs (Intel Xeon)."]}